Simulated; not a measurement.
{"formula": "Ca3Fe4V6O24", "space_group": "P-1", "property": "relaxed structure and formation energy", "method": {"name": "r²SCAN+U (U = 2.5 eV on Fe and 1 eV on V)", "program": "dft", "known_error": "On oxides and halides with a U in our tests, it missed measured formation enthalpies by 0.03 eV per atom and volumes by 1% on average. Its competing phases and elements may have used any of our builds. Put on one zero, their energies agreed within 0.13 meV per atom in nine of ten, but about one magnetic run in fifty ended in another state."}, "notes": ["A learned potential took the relaxation's first steps, and DFT finished it. No distortion of lower symmetry was looked for, except any that an order of spins or orbitals brings, so the crystal may be unstable against one.", "The hull is built from a list of measured and predicted phases of these elements, in the same method. Most of those were relaxed by a learned potential and then loosely by DFT, which in a few left the potential's cell as it was.", "The energies of the metals with a U, and of O₂, F₂ and Cl₂, each have a shift that is fitted to measured formation enthalpies.", "A label such as Ca1 counts that element's sites, in the structure's order.", "The formation energy is relative to fcc Ca, Fe's fitted energy, V's fitted energy and O₂'s fitted energy.", "Our list of phases has no other structure of this formula, so none was compared.", "The relaxed crystal is itself among the listed phases, one from the Materials Project.", "In our tests on oxides, the gap in r²SCAN with a U missed measured ones by 0.5 eV on average, and was about as often too wide as too narrow.", "r²SCAN+U can choose the wrong magnetic order, or give one to a crystal that really has none."], "values": {"formation_energy_eV_per_atom": -2.413, "energy_above_hull_meV_per_atom": 14, "band_gap_eV": 2.74, "gap_is_direct": false, "least_direct_gap_eV": 2.75, "density_g_per_cm3": 3.46, "volume_Å3_per_atom": 13.39, "magnetic_order": "antiferromagnetic", "kind_of_order_is_decided_in_this_method": true, "net_moment_μB_per_formula_unit": 0.0, "dimensions_of_bonding": 3, "is_polar": false, "nearest_neighbours_Å": {"V–O": 1.63, "Fe–O": 1.89, "Ca–O": 2.22}, "neighbours": {"Ca1": "6 O (2 at 2.32, 2 at 2.34 and 2 at 2.37 Å) [CaO₆ octahedron, angles 77 to 103°]", "Ca2": "5 O at 2.22 to 2.34 Å", "Fe1 and Fe2": "6 O at 1.89 to 2.15 Å [FeO₆ octahedron, uneven bonds, angles 76 to 104°]", "V1, V2 and V3": "4 O at 1.63 to 1.77 Å [VO₄ tetrahedron, angles 105 to 114°]", "O1, O3, O6, O10 and O12": "1 V at 1.71 to 1.75 Å, 1 Fe at 2.00 to 2.10 Å and 1 Ca at 2.22 to 2.34 Å", "O2 and O9": "1 V at 1.76 to 1.77 Å and 2 Fe at 2.01 to 2.15 Å", "O4": "1 V at 1.63 Å and 1 Ca at 2.32 Å", "O5, O7 and O11": "1 V at 1.68 to 1.70 Å and 1 Fe at 1.89 to 2.00 Å (V–O–Fe 148 to 161°)", "O8": "1 V at 1.70 Å and 2 Ca at 2.26 and 2.37 Å"}, "shortest_distances_of_other_pairs_Å": {"Fe–Fe": 3.12, "Fe–V": 3.32, "Ca–Fe": 3.37, "Ca–V": 3.38, "V–V": 3.82}, "lowest_mixture_of_other_formulas": [{"formula": "Ca2V2O7", "space_group": "P-1", "share_of_atoms": 0.446, "formation_energy_eV_per_atom": -2.925, "structure_is_from": "the Materials Project"}, {"formula": "Fe2V4O13", "space_group": "P2_1/c", "share_of_atoms": 0.385, "formation_energy_eV_per_atom": -2.169, "structure_is_from": "the Materials Project"}, {"formula": "Fe2O3", "space_group": "R-3c", "share_of_atoms": 0.169, "formation_energy_eV_per_atom": -1.703, "structure_is_from": "the Materials Project"}], "energy_above_that_mixture_meV_per_atom": 14}, "structure": {"cell": {"a": 6.768, "b": 8.535, "c": 9.957, "alpha": 106.28, "beta": 105.99, "gamma": 104.67}, "sites": [["Ca", "1a", 0, 0, 0], ["Ca", "2i", 0.2992, 0.8145, 0.2971], ["Fe", "2i", 0.0462, 0.7063, 0.5257], ["Fe", "2i", 0.3743, 0.4568, 0.1028], ["V", "2i", 0.1141, 0.5948, 0.8349], ["V", "2i", 0.2052, 0.1592, 0.7584], ["V", "2i", 0.394, 0.249, 0.3659], ["O", "2i", 0.0073, 0.2099, 0.6448], ["O", "2i", 0.0752, 0.552, 0.6445], ["O", "2i", 0.1247, 0.5196, 0.1506], ["O", "2i", 0.1647, 0.8014, 0.923], ["O", "2i", 0.1765, 0.9486, 0.6834], ["O", "2i", 0.2028, 0.217, 0.9397], ["O", "2i", 0.2433, 0.313, 0.466], ["O", "2i", 0.2384, 0.0412, 0.2419], ["O", "2i", 0.3348, 0.5398, 0.9254], ["O", "2i", 0.3621, 0.7571, 0.519], ["O", "2i", 0.4311, 0.368, 0.2579], ["O", "2i", 0.4536, 0.2839, 0.7687]], "relaxed_in": "r²SCAN+U (U = 2.5 eV on Fe and 1 eV on V)", "before_relaxation": {"source": "a calculated one from the Materials Project", "space_group": "P-1", "cell": {"a": 6.88, "b": 8.631, "c": 10.102, "alpha": 105.79, "beta": 106.09, "gamma": 103.94}, "sites": [["Ca", "1a", 0, 0, 0], ["Ca", "2i", 0.2912, 0.8064, 0.2957], ["Fe", "2i", 0.0467, 0.7105, 0.528], ["Fe", "2i", 0.3747, 0.4559, 0.1013], ["V", "2i", 0.112, 0.5948, 0.8336], ["V", "2i", 0.213, 0.1636, 0.7613], ["V", "2i", 0.397, 0.2442, 0.3636], ["O", "2i", 0.0143, 0.2195, 0.6497], ["O", "2i", 0.0721, 0.5542, 0.6435], ["O", "2i", 0.1248, 0.5172, 0.1487], ["O", "2i", 0.1583, 0.8015, 0.9192], ["O", "2i", 0.1781, 0.9526, 0.6813], ["O", "2i", 0.2075, 0.2159, 0.9421], ["O", "2i", 0.2372, 0.2972, 0.4613], ["O", "2i", 0.2525, 0.0371, 0.237], ["O", "2i", 0.3349, 0.5394, 0.9247], ["O", "2i", 0.3555, 0.7562, 0.5189], ["O", "2i", 0.4318, 0.3712, 0.2601], ["O", "2i", 0.4622, 0.2866, 0.7729]]}}, "notes_on_the_results": {"notes": ["Through its 6 O, Ca1 shares corners with 2 Ca (Ca–O–Ca 121°), 2 Fe and 6 V. Through its 5 O, Ca2 shares edges with 2 Fe, and corners with 1 Ca (Ca–O–Ca 121°) and 5 V. Through its 6 O, Fe1 shares edges with 1 Ca and 1 Fe, and corners with 6 V. Through its 6 O, Fe2 shares edges with 1 Ca and 1 Fe, and corners with 1 Ca and 6 V. Through its 4 O, V1 shares corners with 2 Ca and 5 Fe. Through its 4 O, V2 shares corners with 3 Ca and 4 Fe. Through its 4 O, V3 shares corners with 3 Ca and 3 Fe.", "Occupations of the d shells' natural orbitals, out of 1 for each spin, with U = 2.5 eV on Fe and 1 eV on V: Fe1, majority 0.99 × 4, 0.98 and minority 0.25, 0.22, 0.10, 0.09, 0.08; Fe2, majority 0.99 × 4, 0.98 and minority 0.24, 0.23, 0.11, 0.09, 0.08; V1, 0.37, 0.34, 0.33, 0.30, 0.28 in both spins; V2, majority 0.35 × 2, 0.34, 0.29 × 2 and minority 0.35 × 2, 0.33, 0.30, 0.28. Other sites are left out.", "The band gap is indirect, from a point near k = (−0.37, 0.17, 0.58) to the zone-boundary point k = (−0.5, 0.5, 0.5). At their nearest, the two edges' k-points lie 0.25 Å⁻¹ apart. The least direct gap lies at a point near k = (−0.41, 0.25, 0.58). Here k is in the reciprocal axes of the conventional cell."]}, "run_times": {"relaxation_and_ground_state": ["The learned potential PET-OMat, first guess at the structure, which DFT may not use (37 atoms): 17 s on 4 vCPUs (AMD EPYC).", "r²SCAN+U single point, 43 runs: from 12 s (37 atoms, 24 k-points, spin-polarised, light settings) to 81 s (37 atoms, 96 k-points, spin-polarised) on 16 vCPUs (AMD EPYC), summing to 19 min.", "r²SCAN+U relaxation, 2 runs (37 atoms, 24 k-points, spin-polarised): 47 s (6 steps) and 47 s (5 steps) on 16 vCPUs (AMD EPYC).", "r²SCAN+U single point with band energies, 2 runs (37 atoms, 96 k-points, spin-polarised): 1.9 min (bands at 46 k-points) and 2.5 min (bands at 94 k-points) on 16 vCPUs (AMD EPYC).", "Together these used 6.7 vCPU-hours."]}}